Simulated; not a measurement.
{"formula": "In3Ga2Sn2", "space_group": "C2/m", "property": "relaxed structure and formation energy", "method": {"name": "r²SCAN", "program": "dft", "known_error": "On alloys and other crystals with few anions or none in our tests, it missed measured formation enthalpies by 0.05 eV per atom and volumes by 1.5% on average. Its competing phases and elements may have used any of our builds. Put on one zero, their energies agreed within 0.13 meV per atom in nine of ten, but about one magnetic run in fifty ended in another state."}, "notes": ["The values with spin–orbit coupling rest on a further run, with no atom moved. All the others leave it out.", "The hull is built from a list of measured and predicted phases of these elements, in the same method. Most of those were relaxed by a learned potential and then loosely by DFT, which in a few left the potential's cell as it was.", "The states at the Fermi level are averaged over about 0.1 eV.", "A label such as In1 counts that element's sites, in the structure's order.", "The formation energy is relative to tetragonal In, α-Ga and grey Sn.", "Our list of phases has no other structure of this formula, so none was compared.", "r²SCAN puts grey tin, the reference for Sn, about 0.1 eV per atom too far below white tin, the metal (against the real difference in Mehl et al., arXiv:2010.07168). So a metal's formation energy can be about 0.1 eV too high for each Sn atom, as our fit to measured intermetallics also finds, with a wide scatter. That changes its energy above the hull only where elemental Sn is a competing phase."], "caution": "Some of these results are doubtful; see the notes after them.", "structure": {"cell": {"a": 11.954, "b": 4.2, "c": 7.252, "beta": 73.44}, "sites": [["In", "2a", 0, 0, 0], ["In", "4i", 0.3678, 0, 0.8083], ["Ga", "4i", 0.0864, 0, 0.567], ["Sn", "4i", 0.3106, 0, 0.2723]], "relaxed_in": "r²SCAN", "before_relaxation": {"source": "a calculated one from the Alexandria database", "space_group": "C2/m", "cell": {"a": 10.688, "b": 4.888, "c": 6.74, "beta": 94.06}, "sites": [["In", "2a", 0, 0, 0], ["In", "4i", 0.2993, 0, 0.8348], ["Ga", "4i", 0.1292, 0, 0.4325], ["Sn", "4i", 0.4046, 0, 0.302]]}}, "values": {"formation_energy_eV_per_atom": 0.085, "energy_above_hull_meV_per_atom": 85, "cohesive_energy_eV_per_atom": 2.69, "band_gap_eV": 0.0, "states_at_fermi_level_per_eV_per_atom": 0.4, "unenhanced_sommerfeld_coefficient_mJ_per_K2_per_mol_of_atoms": 0.93, "density_g_per_cm3": 6.86, "volume_Å3_per_atom": 24.93, "magnetic_order": "none", "formation_energy_with_spin_orbit_eV_per_atom": 0.086, "band_gap_with_spin_orbit_eV": 0.0, "states_at_fermi_level_with_spin_orbit_per_eV_per_atom": 0.39, "dimensions_of_bonding": 3, "is_polar": false, "nearest_neighbours_Å": {"Ga–Ga": 2.52, "Ga–Sn": 2.85, "In–Ga": 3.01, "In–Sn": 3.16}, "neighbours": {"In1": "2 Ga at 3.01 Å, 4 In at 3.18 Å and 4 Sn at 3.30 Å", "In2": "3 Sn (2 at 3.16 and 1 at 3.24 Å), 2 In at 3.18 Å and 4 Ga (2 at 3.36 and 2 at 3.42 Å)", "Ga": "1 Ga at 2.52 Å, 3 Sn (2 at 2.85 and 1 at 2.91 Å) and 5 In (1 at 3.01, 2 at 3.36 and 2 at 3.42 Å)", "Sn": "3 Ga (2 at 2.85 and 1 at 2.91 Å) and 5 In (2 at 3.16, 1 at 3.24 and 2 at 3.30 Å)"}, "shortest_distances_of_other_pairs_Å": {"Sn–Sn": 3.83}, "lowest_mixture_of_other_formulas": [{"formula": "In", "share_of_atoms": 0.429}, {"formula": "Ga", "share_of_atoms": 0.286}, {"formula": "Sn", "share_of_atoms": 0.286}], "energy_above_that_mixture_meV_per_atom": 85}, "notes_on_the_results": {"notes": ["DFT reaches this structure both by itself and after a learned potential has taken the relaxation's first steps. No distortion of lower symmetry was looked for, except any that an order of spins or orbitals brings, so the crystal may be unstable against one.", "The crystal's relaxation moved far from the starting structure.", "No moments survive from a start with parallel spins."]}, "run_times": {"relaxation_and_ground_state": ["The learned potential PET-MAD, first guess at the structure, which DFT may not use (7 atoms): 13 s on 4 vCPUs (AMD EPYC).", "r²SCAN single point, 6 runs (7 atoms): from 8 s (200 k-points, light settings) to 13 s (200 k-points, spin-polarised, light settings) on 4 vCPUs (AMD EPYC), summing to 63 s.", "r²SCAN single point, 2 runs (7 atoms): 10 s (576 k-points) and 13 s (525 k-points) on 16 vCPUs (AMD EPYC).", "r²SCAN relaxation, 6 runs (7 atoms): from 14 s (225 k-points, 8 steps) to 33 s (576 k-points, 12 steps) on 16 vCPUs (AMD EPYC), summing to 2.2 min.", "r²SCAN relaxation, 2 runs (7 atoms, 100 k-points): 30 s (11 steps) and 37 s (14 steps) on 4 vCPUs (AMD EPYC).", "r²SCAN single point with band energies (7 atoms, 288 k-points, bands at 369 k-points): 14 s on 16 vCPUs (AMD EPYC).", "r²SCAN single point with density of states (7 atoms, 135 k-points, 1,080-point k-mesh for the density of states): 9 s on 16 vCPUs (AMD EPYC).", "r²SCAN+SOC single point with density of states (7 atoms, 135 k-points, 1,080-point k-mesh for the density of states): 32 s on 16 vCPUs (AMD EPYC).", "Together these used 66 vCPU-minutes."]}}